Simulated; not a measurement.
{"formula": "AcBrF2", "space_group": "Cmcm", "property": "orbital make-up of the electronic states", "method": {"name": "r²SCAN, with Löwdin's projections of the states", "program": "our DFT code", "known_error": "In our tests on 61 crystals, our DFT code and VASP agreed within 0.05 eV on a centre and 1 point on a share nine times in ten, but another choice of orbitals often changes a share by 10 to 60% of itself, and typically moves a centre by 0.1 eV, or by 0.3 for an early metal's d and 0.7 for a metal's p."}, "notes": ["Our DFT code projects the states on free atoms' orbitals, made orthogonal by Löwdin's method, and our own script averages over energy, so counts and shares are approximate.", "A shell's centre is the mean energy of the middle 80% of its filled states, over all its element's atoms, and its marks are the means around their 10% and 90% points. Its count includes its share of the bonds, so a formally empty shell has one too.", "What a shell has below the lowest energy that is counted, as in the 2s bands of N, O and F, is left out, so its count can be short.", "Energies are from the valence-band top, and states are counted down to −12 eV. A shell may have gaps between its marks, so its centre is a mean and needn't be a level. Weight in a distant band can pull a mark far out, and the centre too.", "The shares of the highest filled and the lowest empty state are means over any states that are degenerate with them. Those within 0.3 eV can differ, since a flatter band nearby can outweigh that state.", "The d shell of Ac is wide enough to take in part of the neighbours' states, so its weight in the filled states can be too high.", "The f shell of Ac is empty in the free atom, so its count is mixed in from other states, and its weight in the filled states depends much on the projection.", "r²SCAN puts the empty f levels of Ac too low, so their share of the lowest empty states can be too high.", "These states are calculated without spin–orbit coupling, which would split Br 4p.", "The remaining notes are on the crystal's structure and ground state.", "The gap of a halide in r²SCAN is typically 25 to 35% too narrow, by our tests."], "caution": "Some of these results are doubtful; see the notes after them.", "values": {"filled_shells": {"Ac 6d": {"electrons_per_atom": 0.9, "centre_eV": -3.45, "lower_mark_eV": -4.9, "upper_mark_eV": -1.0}, "Ac 5f": {"electrons_per_atom": 0.4, "centre_eV": -3.07, "lower_mark_eV": -4.6, "upper_mark_eV": -0.8}, "Br 4p": {"electrons_per_atom": 5.3, "centre_eV": -1.06, "lower_mark_eV": -1.9, "upper_mark_eV": -0.3}, "F 2p": {"electrons_per_atom": 5.4, "centre_eV": -3.79, "lower_mark_eV": -4.8, "upper_mark_eV": -3.0}}, "shares_within_0.3_eV_of_the_valence_band_top_percent": {"Br 4p": 94, "F 2p": 3, "Ac 6d": 1, "Ac 5f": 1, "the rest": 1}, "shares_within_0.3_eV_of_the_conduction_band_bottom_percent": {"Ac 6d": 12, "Ac 5f": 3, "F 2p": 1, "Br 4p": 1, "the rest": 83}, "shares_of_the_highest_filled_state_percent": {"Br 4p": 95, "F 2p": 3, "Ac 5f": 1, "Ac 6d": 1}, "shares_of_the_lowest_empty_state_percent": {"Ac 6d": 8, "Ac 5f": 3, "the rest": 89}}, "structure": {"cell": {"a": 4.229, "b": 11.354, "c": 7.356}, "sites": [["Ac", "4c", 0, 0.2238, 0.25], ["Br", "4c", 0, 0.9445, 0.25], ["F", "8f", 0, 0.3129, 0.5652]], "relaxed_in": "r²SCAN", "starting_structure": "a calculated one from the Alexandria database"}, "ground_state": {"method": "r²SCAN", "program": "our DFT code", "energy_above_hull_meV_per_atom": 22, "magnetic_order": "none"}, "notes_on_the_results": {"notes": ["The rest of the states lies in shells that aren't named, such as most elements' outer s, or in no orbital, as between the atoms. At the conduction-band bottom it is so large that the named shells are a poor description. Most metals' empty p shells aren't projected on, so their neighbours' counts and shares take in part of that weight.", "The remaining notes are on the crystal's structure and ground state.", "The crystal lies 22 meV per atom above another structure of this formula, one from our own calculations in space group R-3m."]}, "run_times": {"this_property": ["Our DFT code, r²SCAN single point with density of states (8 atoms, 196 k-points, 1,568-point k-mesh for the density of states): 41 s on 16 vCPUs (Intel Xeon)."]}}